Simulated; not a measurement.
{"formula": "EuTe", "space_group": "Fm-3m", "property": "the optical frequencies, with the atoms that move in each", "method": {"name": "lattice dynamics at Γ, starting from the crystal as relaxed in HSE06", "program": "our DFT code", "run_in": "HSE06", "as_run": ["Our DFT code calculated the vibrations at Γ by perturbation theory in HSE06, for the relaxed crystal, in its magnetic order and averaged over that order's domains. The force constants come from a coarser k-mesh than usual, on which soft polar vibrations come out too soft."], "in_general": "The harmonic frequencies at the zone centre of the primitive cell are calculated in the ground state's own method and magnetic order, for a metal or an insulator. They leave out the longitudinal shift, anharmonicity and the rest of the zone, so they can't show that a crystal is stable. Against 15 or more crystals' measurements, r²SCAN's and HSE06's highest frequency was typically 2 or 3% off, more if soft. Our DFT code gives the force constants, or VASP the forces on displaced atoms, from which our own scripts take them. The scripts impose the crystal's symmetry and the acoustic sum rule, and find the modes."}, "notes": ["Our DFT code calculated the vibrations at Γ by perturbation theory in HSE06, for the relaxed crystal, in its magnetic order and averaged over that order's domains. The force constants come from a coarser k-mesh than usual, on which soft polar vibrations come out too soft."], "structure": {"cell": {"a": 6.634}, "sites": [["Eu", "4a", 0, 0, 0], ["Te", "4b", 0.5, 0.5, 0.5]], "relaxed_in": "HSE06", "starting_structure": "a measured one from the Crystallography Open Database"}, "values": {"lowest_optical_vibration_at_Γ_in_cm⁻¹": 101, "highest_vibration_at_Γ_without_the_longitudinal_shift_in_cm⁻¹": 101}, "notes_on_the_results": {"notes": ["Optical vibrations at Γ in cm⁻¹: 101 (×3). Its kinetic energy is 54% Te and 46% Eu. In a polar crystal these are the transverse frequencies.", "Each element's frequency in cm⁻¹, if one of its atoms moved in every primitive cell, all in step, with the other atoms held, as a root mean square over sites and directions: Eu 68 and Te 75. The root mean square of all the frequencies at Γ, with the three acoustic ones as zero, is 72 cm⁻¹."]}, "run_times": {"this_calculation": ["Our DFT code, HSE06 DFPT Γ-point phonons with their ground state (4 atoms, 108 k-points, spin-polarised): 4.4 min on 32 vCPUs (AMD EPYC)."]}}